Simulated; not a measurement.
{"formula": "MnWMoO6", "space_group": "Pc", "property": "band gap", "method": {"name": "HSE06, without phonons or spin–orbit coupling", "program": "dft", "known_error": "In our tests on 44 magnetic insulators of 3d metals, HSE06 missed the measured gap, mostly an edge of absorption, by 0.7 eV on average, and was usually too wide."}, "notes": ["The least direct gap is taken within one spin.", "HSE06's band edges were sought on its k-mesh, at points where the ground state's bands lie at or near their edges, and where its own levels pointed to a narrower gap. So a place that symmetry doesn't fix is usually taken from those bands, and is only rough.", "Spin–orbit coupling, which is left out, may change this gap.", "An atomic sphere holds only a third to three quarters of a 4d or 5d ion's spin.", "Coordinates of k are in the reciprocal axes of the conventional cell.", "The remaining notes are on the crystal's structure and ground state.", "The gap in r²SCAN+U may be too narrow, but a U on Mo or W can also open a gap in a crystal that is really a metal.", "r²SCAN+U can choose the wrong magnetic order, or give one to a crystal that really has none.", "With a U, an order of the d orbitals can distort a crystal far more than it really does."], "caution": "Some of these results are doubtful; see the notes after them.", "structure": {"cell": {"a": 4.728, "b": 4.742, "c": 10.371, "beta": 116.39}, "sites": [["Mn", "2a", 0, 0.2457, 0], ["W", "2a", 0.3311, 0.257, 0.3358], ["Mo", "2a", 0.6728, 0.2447, 0.6708], ["O", "2a", 0.0508, 0.0297, 0.8296], ["O", "2a", 0.3103, 0.4424, 0.4927], ["O", "2a", 0.3969, 0.0495, 0.1883], ["O", "2a", 0.62, 0.4601, 0.8256], ["O", "2a", 0.6877, 0.072, 0.4975], ["O", "2a", 0.9925, 0.4545, 0.1874]], "relaxed_in": "r²SCAN+U (U = 1.7 eV on Mn, 3 eV on W and 2.7 eV on Mo)", "starting_structure": "a calculated one from the Alexandria database"}, "values": {"band_gap_eV": 1.25, "gap_type": "indirect", "valence_top_at": "near k = (0.19, 0.18, −0.17)", "conduction_bottom_at": "zone-boundary point k = (0.5, 0, 0)", "least_direct_gap_eV": 1.37, "least_direct_gap_at": "near k = (0.12, 0.21, −0.11)", "band_gap_with_spin_orbit_eV": null, "sizes_of_the_largest_moments_within_atomic_spheres_μB": {"Mn": 4.15, "Mo": 1.0}}, "ground_state": {"method": "r²SCAN+U", "program": "dft", "energy_above_hull_meV_per_atom": 68, "band_gap_eV": 1.01, "band_gap_with_spin_orbit_eV": 1.0, "magnetic_order": "ferrimagnetic"}, "notes_on_the_results": {"notes": ["Both edges belong to the minority spin.", "HSE06 can hold up moments and open a false gap in a compound of a 4d or 5d metal that is really a metal, as many ruthenates and molybdates are.", "HSE06 with spin–orbit coupling isn't set up here for magnets. The change that the coupling makes in r²SCAN+U would leave a gap of 1.24 eV, but what it does to this partly filled shell there needn't hold in HSE06.", "The remaining notes are on the crystal's structure and ground state.", "The crystal's relaxation began in space group P4_2nm with 18 atoms in the primitive cell, and didn't keep that symmetry."]}, "run_times": {"this_property": ["HSE06 single point with band energies, 2 runs (18 atoms, 36 k-points, bands at 9 k-points, spin-polarised): 71 s to 1.7 min each on 16 vCPUs (AMD EPYC).", "PBEsol+U single point, 2 runs (18 atoms, 12 k-points, spin-polarised): 10 to 11 s each on 4 vCPUs (AMD EPYC).", "PBEsol+U search for the lowest filling of the orbitals (18 atoms, 12 k-points, spin-polarised, light settings): 42 s on 4 vCPUs (AMD EPYC).", "Together these used 51 vCPU-minutes."]}}